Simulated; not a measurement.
{"formula": "Ba4TiN4", "space_group": "P-1", "property": "point defect", "of": {"defect": "Pm on Ba's site", "site": ["Ba", "2i", 0.2114, 0.005, 0.0617]}, "method": {"name": "r²SCAN supercell at one k-point, searched from several starting structures in PBEsol, relaxed in VASP, given its energies by single points in our DFT code, corrected for its size, and set against HSE06's band edges, with the 4f electrons of Pm held in the core, as many as Pm³⁺ has", "program": "VASP 6.6.1 for the supercells' structures, with our DFT code for their energies, our DFT code for the band edges and the permittivity, and pydefect 0.10.1 for the correction", "known_error": "This sort of defect wasn't checked systematically, but donors' levels deeper than 0.1 eV were 0.4 eV from measured ones on average, and anion vacancies' 0.6 eV; any level at which the 4f shell of Pm gains or loses an electron is missing, and so is any charge that needs one; formation energies were 0.5 eV off for Schottky and Frenkel pairs, nearly all in halides, and a like calculation of neutral oxygen vacancies was 0.8 eV off. All those tests but the oxygen vacancies' had VASP's energies for the supercells, and not our DFT code's. The cells weren't relaxed again in our DFT code, which would usually change the energies only slightly."}, "notes": ["Only the nearest neighbours are listed, so longer bonds may be left out.", "The remaining notes are on the crystal's structure and ground state.", "The gap in r²SCAN is typically 20 to 30% too narrow, by our tests."], "caution": "Some of these results are doubtful; see the notes after them.", "values": {"host_band_gap_eV": 1.67, "stable_charges": [1, 0], "further_charges_may_be_stable": true, "transition_levels": [{"charges": "+1/0", "above_valence_band_eV": 1.66, "below_conduction_band_eV": 0.02, "kind": "shallow donor"}], "formation_energy_with_fermi_level_at_valence_band_top_eV": {"+1": -0.58, "0": 1.07}, "formation_energy_with_fermi_level_in_mid_gap_eV": 0.25, "growth_for_these_energies": {"chemical_potentials_from_elements_at_0_K_eV": {"Pm": -2.6, "Ba": -0.55}, "in_equilibrium_with": ["the phases into which the crystal would decompose, in its place", "solid Ba₁₂N₇ from our own calculations", "solid BaN₂ from the Materials Project", "solid PmN from the Materials Project"]}}, "structure": {"cell": {"a": 6.716, "b": 6.79, "c": 9.646, "alpha": 72.2, "beta": 79.42, "gamma": 66}, "sites": [["Ba", "2i", 0.2114, 0.005, 0.0617], ["Ba", "2i", 0.2471, 0.7304, 0.4604], ["Ba", "2i", 0.2697, 0.0766, 0.6542], ["Ba", "2i", 0.2914, 0.5245, 0.8797], ["Ti", "2i", 0.2312, 0.3381, 0.2562], ["N", "2i", 0.035, 0.1746, 0.3177], ["N", "2i", 0.0755, 0.6388, 0.1373], ["N", "2i", 0.4004, 0.3141, 0.4113], ["N", "2i", 0.4591, 0.1807, 0.1267]], "relaxed_in": "r²SCAN", "starting_structure": "a calculated one from the Materials Project"}, "ground_state": {"method": "r²SCAN", "program": "our DFT code", "energy_above_hull_meV_per_atom": 44, "magnetic_order": "none"}, "notes_on_the_results": {"notes": ["Charges from +1 to −1 were calculated, in a supercell of 54 atoms whose images lie 10.7 Å apart. There, at one mean-value k-point, away from Γ, VASP relaxed twelve defect structures with PBEsol, and then, with r²SCAN, the best at each charge that the defect held. A relaxation stops, often at its first step in the second functional, once it is predicted to gain under 4 meV more in the first or 8 meV in the second, and that gain is counted. One that runs out of steps may have up to 50 meV left. The size correction (after Kumagai and Oba) uses a static permittivity of 21 to 31 by axis. Of three sites it is on the one that is lowest at a charge of +1, by 0.23 and 0.57 eV in PBEsol. Its other charges were started only there, and on another site its levels may differ. Of the four sites that Ba has, only three were calculated.", "Aligned by the mean electrostatic potential, HSE06's valence-band top lies 0.43 eV below r²SCAN's, and its conduction-band bottom 0.16 eV above r²SCAN's, whose gap is 1.09 eV with the supercell's settings. Unless it is said below, a deep level stays put while those edges move, so its depth changes by that edge's shift.", "The formation energies and levels are from single points in our DFT code with r²SCAN, at the same k-point, on the structures that VASP relaxed: the perfect cell's and the defect's at a charge of +1. The elements' energies are our DFT code's too, as the chemical potentials are. The structures, the spins, the orbitals that decide which states count and the band masses are VASP's. So are r²SCAN's own gap and band edges above. Our DFT code holds the 4f electrons of Pm in the core too, with an f projector that was set by agreement with VASP.", "The level (+1/0) is shallow: no deeper state of its electron was found by a search that began in PBEsol, and a hydrogen-like model with a calculated band mass of 0.76 free-electron masses binds it by roughly 0.015 eV.", "At a charge of +1, it has 5 N at 2.40 to 2.58 Å, where Ba had 5 N at 2.65 to 2.89 Å.", "By these energies the crystal can't form from N₂ at 1000 K and 1 bar (−1.03 eV for N), so, of the growths that its competing phases allow, the one that needs the least of that gas is taken, whether or not it is the best. These energies put the crystal 44 meV per atom above its competing phases of other formulas, so it is taken as level with them, which narrows the chemical potentials' range or fixes them.", "The 4f electrons of Pm are held in the core, so any band edge, level or trapping that they would bring is left out. At a charge of −1 the extra electrons spread widely from each of the search's usual starting structures that settled in PBEsol, whose conduction band lies too low. So four distorted starting structures were relaxed again at a k-point where that band lies 0.08 eV higher. None gave a settled structure with those electrons localised in the gap. A DX centre isn't ruled out.", "With the Fermi level less than 0.58 eV above the valence-band top its energy is below zero, so it would form until it had pushed the Fermi level back."]}, "run_times": {"this_property": ["Our DFT code, r²SCAN single point (18 atoms, 24 k-points): 18 s on 4 vCPUs (Intel Xeon).", "Our DFT code, HSE06 single point with band energies (18 atoms, 48 k-points, bands at 1 k-point): 2.6 min on 32 vCPUs (Intel Xeon).", "Our DFT code, r²SCAN single point with band energies (18 atoms, 60 k-points, bands at 4 k-points): 10 s on 16 vCPUs (Intel Xeon).", "Our DFT code, r²SCAN DFPT Γ-point phonons, permittivity and Born charges with their ground state (18 atoms, 75 k-points, further k-points of its own for the field's response): 91 s on 16 vCPUs (AMD EPYC).", "pydefect, finite-size charge corrections, 11 runs: 2 to 4 s each on 4 vCPUs (Intel Xeon), summing to 30 s.", "Our DFT code, r²SCAN single point (54 atoms, 1 k-point, charged cell): 20 s on 16 vCPUs (Intel Xeon).", "Our DFT code, r²SCAN single point (54 atoms, 1 k-point): 18 s on 4 vCPUs (Intel Xeon).", "Its runs, timed or not, include those on the perfect crystal, and any on an element, but not those behind its hull of competing phases."]}}